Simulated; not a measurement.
{"property": "binding energies and charge levels of a defect pair", "host": "zinc-blende ZnSe", "formula": "ZnSe", "space_group": "F-43m", "defect": "Li on a site of Zn next to a vacancy of Se", "symbol": "Li_Zn–v_Se", "method": "The defects' values and the gaps are calculated by DFT, and not measured. The main ones are the hybrid HSE06's, with r²SCAN's beside them where those were obtained. The program is the DFT code (and for some runs version 0.2.0), a plane-wave PAW code, at 420 eV, with one mean-value k-point in each supercell. In every functional the cell is held at r²SCAN's lattice, and the host's sites and the distances between them are r²SCAN's. At each charge r²SCAN relaxed many starts in the small cell (sites, bonds made or broken, spins and random moves), and the best of those in the main cell. HSE06 then relaxed the best few at the charges that might be stable, with further starts where a carrier might settle on one atom. Charged cells have Kumagai and Oba's correction (Phys. Rev. B 89, 195205), by our own code, with the static permittivity. Band edges are the perfect crystal's in the same functional, a hybrid's from a coarse mesh plus r²SCAN's change to a fine one, and they aren't shifted to the measured gap. As a check of the size, r²SCAN's lowest structures were relaxed again in the large cell. There is no spin–orbit coupling, dispersion term or vibrational energy. Each run's spin is collinear and fixed. Open shells with no net spin were tried only on dangling bonds in a covalent crystal, or where some moments had turned over by themselves. Holes on separate anions were mostly tried only with parallel spins, so their net spin is undecided.", "known_error": "Against 60 measured levels of pairs, most of them in Si and none a deep one in an oxide, this method's HSE06 missed by 0.09 eV on average and by at most 0.42, so close levels or spins may be in the wrong order, and 14 of the 60 came out metastable or at or beyond a band's edge. Against 18 measured binding energies HSE06 missed by 0.21 eV on average and by at most 0.74, nearly always binding too strongly. Other functionals' values weren't checked against measurements. Levels in wide-gap oxides and nitrides are probably less sure, since they move with the share of exact exchange. The large cell moved about 95% of r²SCAN's levels and bindings by 0.09 eV or less, though it tends to move a layered host's further. Searching 61 defects again, with three times the random moves, found a lower state in HSE06 for 5 of them, by 0.2 to 0.5 eV, and at 7 of 183 stable charges.", "definitions": "The two parts are nearest neighbours of their kinds of site, and an interstitial lies beside its partner or on an atom beside it. A binding energy is the separate parts' energy less the pair's, so it's positive where they attract. At a fixed charge the parts share it in the cheapest way that their counted states allow, which may leave a hole (h⁺) or an electron (e⁻) to the crystal. At a given Fermi level each has its own stable charge, and electrons come and go at that level. A neutral defect is the lowest of its neutral state and its charged ones with their carriers given to the crystal, at the band's edge or self-trapped. Each charge has the lowest sites, shape and spin that were found for it, so a level may join states on unlike sites. Levels are thermodynamic. Stable charges, structures and unlabelled values are HSE06's. A level at or just beyond an edge is of a localised state, and may lie inside the real gap, above all where HSE06's is too narrow. Another functional's values are for the same charges, from its own valence band, and may lie outside its own gap. They're left out where no such state was obtained in it, or its lowest isn't counted. A state isn't counted if a carrier has over 30% of its weight spread on the far half of the atoms, so shallow, hydrogen-like levels are missing, and such a donor or acceptor shows as charged across the gap. Nor is one in which the host breaks down at an extreme charge, by joining its anions with more holes than the parts bring or by further atoms leaving their sites, though most that have a milder charge's shape do count, as do most pairs with v_O at +2. Such states weren't searched in full. A state's energy is its cell's less the perfect cell's, with its electrons exchanged at the valence band's top and no reservoir for its atoms. Its nearest atoms are in Å from its middle. An atom's moment is the spin in its share of the cell, which can be a neighbour's dangling bond's. A small v is a vacancy.", "notes_with_values_in_HSE06_unless_they_name_another_method": [], "band_gap_eV": {"HSE06": 2.42, "r2SCAN": 1.87}, "binding_energies": {"at_fixed_charge": [{"reaction": "Li_Zn(-1) + v_Se(+2) → Li_Zn–v_Se(+1)", "binding_eV": {"HSE06": 0.99, "r2SCAN": 0.97, "r2SCAN_in_the_large_cell": 0.96}}, {"reaction": "Li_Zn(-1) + v_Se(0) → Li_Zn–v_Se(-1)", "binding_eV": {"HSE06": 0.44, "r2SCAN": 0.46, "r2SCAN_in_the_large_cell": 0.45}}], "by_fermi_level_in_HSE06": [{"fermi_level": "the valence band's top", "reaction": "Li_Zn(-1) + v_Se(+2) → Li_Zn–v_Se(+1)", "binding_eV": {"HSE06": 0.99}}, {"fermi_level": "mid-gap", "reaction": "Li_Zn(-1) + v_Se(+2) → Li_Zn–v_Se(+1)", "binding_eV": {"HSE06": 0.99}}, {"fermi_level": "the conduction band's bottom", "reaction": "Li_Zn(-1) + v_Se(0) → Li_Zn–v_Se(-1)", "binding_eV": {"HSE06": 0.44}}], "between_neutral_defects_in_HSE06": {"binding_eV": {"HSE06": 1.65}, "with_their_carriers_in_the_crystal": ["Li_Zn(-1)"]}}, "stable_charges_in_HSE06": [1, -1], "charge_transition_levels": [{"transition": "(+1/-1)", "above_valence_band_eV": {"HSE06": 1.68, "r2SCAN": 1.31, "r2SCAN_in_the_large_cell": 1.3}, "below_conduction_band_in_HSE06_eV": 0.73}], "levels_of_metastable_charges_between": [{"transition": "(+1/0)", "above_valence_band_eV": {"HSE06": 2.15, "r2SCAN": 1.75}, "below_conduction_band_in_HSE06_eV": 0.26}, {"transition": "(0/-1)", "above_valence_band_eV": {"HSE06": 1.21, "r2SCAN": 0.86}, "below_conduction_band_in_HSE06_eV": 1.21}], "parts_alone": {"Li_Zn": {"stable_charges_in_HSE06": [-1], "charge_transition_levels": []}, "v_Se": {"stable_charges_in_HSE06": [2, 0], "charge_transition_levels": [{"transition": "(+2/0)", "above_valence_band_eV": {"HSE06": 1.41, "r2SCAN": 1.05, "r2SCAN_in_the_large_cell": 1.04}, "below_conduction_band_in_HSE06_eV": 1.01}], "levels_of_metastable_charges_between": [{"transition": "(+2/+1)", "above_valence_band_eV": {"HSE06": 1.88, "r2SCAN": 1.5, "r2SCAN_in_the_large_cell": 1.51}, "below_conduction_band_in_HSE06_eV": 0.53}, {"transition": "(+1/0)", "above_valence_band_eV": {"HSE06": 0.93, "r2SCAN": 0.59, "r2SCAN_in_the_large_cell": 0.58}, "below_conduction_band_in_HSE06_eV": 1.49}], "levels_at_or_just_beyond_an_edge_in_HSE06": [{"transition": "(0/-2)", "above_valence_band_eV": {"HSE06": 2.42, "r2SCAN": 1.94, "r2SCAN_in_the_large_cell": 1.94}, "below_conduction_band_in_HSE06_eV": 0.0}]}}, "states": [{"method": "HSE06", "charge": 1, "stable_for_fermi_levels_eV": [0.0, 1.68], "net_spin_μB": 0, "structure": "One Li lies on a 4-fold site of Zn, with 3 Se at 2.40 Å. A 4-fold site of Se is empty, 2.69 Å from the Li.", "energy_eV": {"HSE06": 8585.558}, "of_which_Kumagai_Oba_correction_eV": 0.028, "nearest_atoms": ["Li 0.78 0.78 -0.78", "Se -0.81 2.05 -2.05", "Se 2.04 -0.81 -2.05", "Se 2.05 2.05 0.81", "Zn -2.53 -2.53 -1.00", "Zn -2.53 1.00 2.53", "Zn 1.00 -2.53 2.53"]}, {"method": "HSE06", "charge": 0, "stable_for_fermi_levels_eV": null, "net_spin_μB": 1, "structure": "One Li lies on a 4-fold site of Zn, with 3 Se at 2.45 to 2.46 Å. A 4-fold site of Se is empty, 2.32 Å from the Li. Its largest moments, in μB, are 0.36 on Zn, 0.12 on Zn, 0.12 on Zn and 0.10 on Li.", "energy_eV": {"HSE06": 8587.711}, "of_which_Kumagai_Oba_correction_eV": 0}, {"method": "HSE06", "charge": -1, "stable_for_fermi_levels_eV": [1.68, 2.42], "net_spin_μB": 0, "structure": "One Li lies on a 4-fold site of Zn, with 3 Se at 2.45 Å. A 4-fold site of Se is empty, 2.37 Å from the Li.", "energy_eV": {"HSE06": 8588.921}, "of_which_Kumagai_Oba_correction_eV": 0.207, "nearest_atoms": ["Li 0.69 0.69 -0.69", "Zn -1.83 -1.83 -0.28", "Zn 0.29 -1.84 1.83", "Zn -1.84 0.29 1.84", "Se 2.13 2.13 0.67", "Se -0.67 2.13 -2.13", "Se 2.13 -0.67 -2.13"], "next_state_found": {"method": "HSE06", "higher_by_eV": {"HSE06": 0.03}, "net_spin_μB": 0, "structure": "One Li lies on a 4-fold site of Zn, with 3 Se at 2.47 to 2.48 Å. A 4-fold site of Se is empty, 2.24 Å from the Li. Of the host's other atoms, these have drawn together: Zn–Zn from 4.01 to 2.63 Å."}}], "search": {"charges_tried": [-3, -2, -1, 0, 1, 2, 3], "r2SCAN_relaxations_in_the_small_cell": 257, "r2SCAN_relaxations_in_the_main_cell": 34, "HSE06_relaxations": 7}, "host_crystal": {"lattice": "relaxed in r²SCAN", "primitive_cell_Å": ["2.8330 -2.8330 0.0000", "-2.8330 0.0000 -2.8330", "2.8330 2.8330 0.0000"], "atoms_Å": ["Zn 0.0000 0.0000 0.0000", "Se 1.4165 -1.4165 -1.4165"], "static_permittivity_in_r2SCAN_xx_yy_zz": [9.5, 9.5, 9.5], "supercells": {"small": {"atoms": 64, "nearest_image_Å": 11.3}, "main": {"atoms": 216, "nearest_image_Å": 17.0, "matrix": [[-3, 0, 3], [-3, 0, -3], [-3, -6, -3]], "k_point": [0.23, -0.23, -0.25]}, "large": {"atoms": 440, "nearest_image_Å": 23.7}}}, "run_times": ["search of many r²SCAN relaxations, four at a time, in the small cell, 12 runs (63 to 64 atoms): 617 to 2,169 s each on 16 vCPUs (AMD EPYC).", "r²SCAN relaxation, in the main cell: 73 s on 32 vCPUs (AMD EPYC).", "r²SCAN relaxation, in the main cell, 35 runs: 6 to 17 s each on one H100.", "HSE06 band edges, in the primitive cell (2 atoms): 11 s on 32 vCPUs (AMD EPYC).", "r²SCAN band edges, in the primitive cell, 2 runs (2 atoms): 5 to 31 s each on 32 vCPUs (AMD EPYC).", "HSE06 relaxation, in the main cell, 8 runs: 16 to 47 s each on one H100.", "r²SCAN relaxation, in the large cell, 3 runs: 13 to 16 s each on one H100."]}